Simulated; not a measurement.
{"material": "amorphous Y₀.₈Zr₀.₂O₁.₆ on Si", "family": "amorphous insulators on silicon, germanium and other cubic channels", "design": {"channel": "Si", "host": "Y", "guest": "Zr", "share": 0.2, "nitrogen": 0}, "what": "one cell of amorphous Y₀.₈Zr₀.₂O₁.₆", "formula": "Y32Zr8O64", "method": "Quenched from the melt with the learned potential PET-MAD, which also gave the vibrations, and relaxed with its cell in r²SCAN (our DFT code). The gap with vibrations is from one snapshot, so its difference from the gap at rest is noisy. A gap is at Γ. It passes over one filled level for every 20 anions, and up to as many empty ones that are spread over fewer than ten atoms. The optical permittivity is from r²SCAN in VASP.", "check_against_measurements": {"summary": "This method failed its check, against internal photoemission from one group on 12 channels and photoemission from seven groups on silicon. Between channels, a change in the insulator's conduction edge over the channel's valence edge was 0.68 eV off (root mean square), where 0.5 was allowed and predicting no change gives 0.70. A change of insulator was 0.69 eV off for electrons, against 0.64, and 0.87 for holes, against 0.92. Without silica, both were about twice as far off as predicting no change. Against internal photoemission, the conduction edges of insulators other than silica lay 0.5 eV too low on silicon, on average, and 0.5 eV too high on germanium. Barriers for holes were 0.7 eV too high on average, and Al₂O₃'s and HfO₂'s on silicon 0.9 to 2.3 eV too high. Nine of the alloy channels weren't compared, SiGe among them. The channel's gap, which the barrier for electrons subtracts, is unchecked, as are the density, the permittivity and the bonds.", "properties": {}}, "caveats": ["By our own rule, a cell is partly crystallised if its cations' strongest Bragg peak is over half a perfect crystal's. Glassy ones have 0.15 to 0.4 of it, and some lie between.", "The hybrid's gaps of these glasses can miss those of real films by about 2 eV either way. Silica's is 9.9 eV against a measured 8.9 (Afanas'ev and Stesmans, 2000)."], "quench_ps": 14.1, "partly_crystallised": false, "density_g_cm3": 4.963, "optical_permittivity_zz": 3.851, "gap_ev": {"r2scan": 4.195, "hse06": 5.195, "dielectric_dependent_pbe0": 6.023, "dielectric_dependent_pbe0_with_vibrations": 5.696}, "cations": {"Y": {"anions_around": 6.375, "median_bond_angstrom": 2.305}, "Zr": {"anions_around": 5.875, "median_bond_angstrom": 2.101}}, "largest_force_left_ev_angstrom": 0.044, "structure_from_learned_potential": {"lattice_angstrom": [[11.567, 0.0, 0.0], [0.0, 11.567, 0.0], [0.0, 0.0, 11.567]], "sites_fractional": [["O", 0.0109, 0.5263, 0.539], ["O", 0.7644, 0.2349, 0.0864], ["Y", 0.6103, 0.7827, 0.5983], ["O", 0.4832, 0.93, 0.6708], ["Y", 0.4278, 0.4403, 0.3148], ["Zr", 0.696, 0.4024, 0.1398], ["O", 0.3551, 0.7303, 0.1299], ["O", 0.0524, 0.9905, 0.5349], ["Zr", 0.3776, 0.9749, 0.5246], ["O", 0.2417, 0.1795, 0.9552], ["O", 0.6095, 0.1658, 0.6143], ["Zr", 0.7694, 0.2511, 0.6702], ["Y", 0.6246, 0.2092, 0.424], ["O", 0.7168, 0.9308, 0.682], ["O", 0.9676, 0.7835, 0.5885], ["Y", 0.6186, 0.1318, 0.1401], ["Y", 0.2158, 0.6328, 0.2132], ["O", 0.0241, 0.9578, 0.1521], ["Y", 0.4316, 0.8348, 0.261], ["O", 0.7723, 0.9586, 0.1177], ["Y", 0.6186, 0.4834, 0.5929], ["Zr", 0.1569, 0.431, 0.5611], ["Y", 0.93, 0.8031, 0.0919], ["Y", 0.9795, 0.6753, 0.3946], ["O", 0.8998, 0.9799, 0.3507], ["Y", 0.6889, 0.6379, 0.327], ["O", 0.2737, 0.3777, 0.4435], ["O", 0.6244, 0.4608, 0.9895], ["Zr", 0.7492, 0.9079, 0.2932], ["O", 0.297, 0.948, 0.3606], ["O", 0.2706, 0.8464, 0.5947], ["Zr", 0.9761, 0.4639, 0.1438], ["O", 0.8546, 0.7498, 0.264], ["Y", 0.3606, 0.6878, 0.5169], ["O", 0.2437, 0.57, 0.6131], ["O", 0.4748, 0.0077, 0.175], ["Y", 0.3009, 0.3297, 0.0507], ["Y", 0.2586, 0.1445, 0.7763], ["O", 0.8116, 0.5824, 0.4625], ["O", 0.605, 0.294, 0.2458], ["O", 0.6159, 0.7955, 0.2195], ["Y", 0.1424, 0.311, 0.3028], ["Y", 0.0865, 0.6613, 0.9061], ["O", 0.7086, 0.6376, 0.6988], ["Y", 0.8884, 0.6252, 0.6437], ["O", 0.4436, 0.1233, 0.4251], ["O", 0.2865, 0.9579, 0.8629], ["Y", 0.8699, 0.2584, 0.9238], ["O", 0.9398, 0.587, 0.8169], ["O", 0.7475, 0.3452, 0.5173], ["O", 0.0487, 0.3063, 0.4798], ["O", 0.1215, 0.7638, 0.3213], ["Y", 0.3526, 0.5316, 0.7618], ["Y", 0.4023, 0.81, 0.8196], ["O", 0.2614, 0.0241, 0.1199], ["O", 0.3301, 0.4897, 0.1529], ["O", 0.9281, 0.2696, 0.7407], ["O", 0.5651, 0.6207, 0.4745], ["O", 0.3279, 0.2712, 0.2354], ["Y", 0.1167, 0.0142, 0.9861], ["O", 0.0425, 0.8368, 0.9247], ["O", 0.7095, 0.1736, 0.8285], ["O", 0.9797, 0.145, 0.0118], ["Y", 0.5449, 0.3205, 0.8617], ["Y", 0.4632, 0.5798, 0.051], ["O", 0.4557, 0.6757, 0.6864], ["O", 0.5278, 0.7139, 0.934], ["O", 0.5537, 0.962, 0.9107], ["O", 0.3937, 0.4397, 0.9237], ["O", 0.4512, 0.1575, 0.7939], ["Y", 0.1132, 0.8899, 0.6817], ["O", 0.1187, 0.3781, 0.1106], ["Y", 0.8574, 0.9462, 0.5447], ["Y", 0.895, 0.4099, 0.4141], ["O", 0.7085, 0.4, 0.76], ["Y", 0.9114, 0.1182, 0.1818], ["O", 0.7861, 0.7229, 0.9917], ["Y", 0.3946, 0.2692, 0.5696], ["O", 0.218, 0.3228, 0.6835], ["O", 0.9486, 0.3004, 0.2534], ["O", 0.8092, 0.489, 0.2422], ["Y", 0.6431, 0.8334, 0.0241], ["O", 0.2811, 0.1062, 0.5918], ["O", 0.487, 0.2232, 0.0284], ["Y", 0.0954, 0.9504, 0.3408], ["O", 0.474, 0.3999, 0.6938], ["O", 0.5743, 0.5281, 0.2094], ["O", 0.4731, 0.8376, 0.4548], ["O", 0.858, 0.4351, 0.0134], ["Zr", 0.3258, 0.097, 0.263], ["O", 0.5176, 0.3642, 0.4644], ["O", 0.7282, 0.8326, 0.4521], ["Y", 0.7558, 0.5668, 0.8832], ["O", 0.089, 0.0574, 0.7653], ["O", 0.342, 0.6135, 0.3509], ["Y", 0.0355, 0.1655, 0.6106], ["O", 0.1526, 0.128, 0.3055], ["O", 0.8544, 0.1323, 0.5685], ["O", 0.0496, 0.5153, 0.3055], ["Zr", 0.599, 0.0436, 0.7515], ["O", 0.0426, 0.6277, 0.0881], ["O", 0.2651, 0.6746, 0.8542], ["Y", 0.3985, 0.056, 0.9879], ["O", 0.6899, 0.0735, 0.3091]]}, "structure_after_r2scan": {"lattice_angstrom": [[11.619, 0.151, -0.033], [0.151, 11.448, 0.03], [-0.033, 0.03, 11.569]], "sites_fractional": [["O", 0.0116, 0.5229, 0.5412], ["O", 0.7592, 0.235, 0.086], ["Y", 0.6115, 0.7842, 0.5973], ["O", 0.4844, 0.9297, 0.6729], ["Y", 0.4324, 0.4375, 0.3119], ["Zr", 0.6952, 0.405, 0.1394], ["O", 0.3486, 0.7328, 0.122], ["O", 0.0535, 0.9839, 0.5363], ["Zr", 0.3768, 0.9749, 0.5259], ["O", 0.2391, 0.1798, 0.9554], ["O", 0.6075, 0.1699, 0.6146], ["Zr", 0.7681, 0.2496, 0.6705], ["Y", 0.6268, 0.2102, 0.4243], ["O", 0.7166, 0.9323, 0.6808], ["O", 0.9686, 0.7795, 0.5955], ["Y", 0.6135, 0.1343, 0.1402], ["Y", 0.2157, 0.6356, 0.2112], ["O", 0.0246, 0.9584, 0.1532], ["Y", 0.4301, 0.8217, 0.2643], ["O", 0.7729, 0.9541, 0.1174], ["Y", 0.6159, 0.4867, 0.5979], ["Zr", 0.1616, 0.4297, 0.5565], ["Y", 0.9262, 0.8076, 0.0902], ["Y", 0.9797, 0.6767, 0.3985], ["O", 0.9017, 0.9712, 0.3526], ["Y", 0.6908, 0.6371, 0.3271], ["O", 0.276, 0.382, 0.4361], ["O", 0.6215, 0.4616, 0.9881], ["Zr", 0.7501, 0.9064, 0.2936], ["O", 0.2985, 0.9428, 0.3634], ["O", 0.2764, 0.8459, 0.6039], ["Zr", 0.9739, 0.4663, 0.1459], ["O", 0.8545, 0.7482, 0.2622], ["Y", 0.3637, 0.6875, 0.515], ["O", 0.2423, 0.5737, 0.6003], ["O", 0.4758, 0.0057, 0.1766], ["Y", 0.3, 0.3302, 0.0496], ["Y", 0.2562, 0.1471, 0.7761], ["O", 0.8162, 0.5843, 0.4621], ["O", 0.5986, 0.2986, 0.2457], ["O", 0.6155, 0.7958, 0.2217], ["Y", 0.1451, 0.3106, 0.3012], ["Y", 0.0829, 0.6604, 0.9067], ["O", 0.7095, 0.6388, 0.6993], ["Y", 0.889, 0.6208, 0.6466], ["O", 0.4479, 0.1192, 0.4268], ["O", 0.2874, 0.9583, 0.8614], ["Y", 0.8647, 0.2607, 0.9232], ["O", 0.9383, 0.5844, 0.8214], ["O", 0.7473, 0.3481, 0.5193], ["O", 0.0546, 0.3036, 0.4801], ["O", 0.1233, 0.7608, 0.3266], ["Y", 0.3424, 0.524, 0.7557], ["Y", 0.3973, 0.8052, 0.8109], ["O", 0.2613, 0.0209, 0.121], ["O", 0.3297, 0.4895, 0.1532], ["O", 0.9262, 0.2637, 0.7398], ["O", 0.5687, 0.6216, 0.4736], ["O", 0.3294, 0.2667, 0.2323], ["Y", 0.1163, 0.0153, 0.9878], ["O", 0.0409, 0.8392, 0.9233], ["O", 0.7076, 0.1727, 0.8283], ["O", 0.9752, 0.1453, 0.0124], ["Y", 0.5452, 0.3214, 0.8631], ["Y", 0.4597, 0.5805, 0.0476], ["O", 0.4562, 0.6653, 0.6834], ["O", 0.5246, 0.7174, 0.9331], ["O", 0.5583, 0.97, 0.9142], ["O", 0.39, 0.4427, 0.9231], ["O", 0.4484, 0.162, 0.7865], ["Y", 0.1158, 0.8849, 0.6882], ["O", 0.1183, 0.3815, 0.1106], ["Y", 0.8587, 0.942, 0.5463], ["Y", 0.8971, 0.4084, 0.4165], ["O", 0.712, 0.4, 0.764], ["Y", 0.9061, 0.1186, 0.1828], ["O", 0.7837, 0.7239, 0.9918], ["Y", 0.4063, 0.2647, 0.5792], ["O", 0.2346, 0.3384, 0.6893], ["O", 0.9505, 0.2993, 0.2529], ["O", 0.8071, 0.4867, 0.2445], ["Y", 0.6391, 0.8338, 0.0271], ["O", 0.2796, 0.1118, 0.5906], ["O", 0.4822, 0.2226, 0.0249], ["Y", 0.0971, 0.9496, 0.3413], ["O", 0.4785, 0.4013, 0.6976], ["O", 0.5736, 0.5326, 0.2063], ["O", 0.4758, 0.8383, 0.4581], ["O", 0.8538, 0.4365, 0.0173], ["Zr", 0.3281, 0.0923, 0.2645], ["O", 0.5174, 0.3658, 0.4679], ["O", 0.7291, 0.8326, 0.4528], ["Y", 0.7528, 0.5691, 0.8839], ["O", 0.0902, 0.0578, 0.7632], ["O", 0.3564, 0.6307, 0.3394], ["Y", 0.0325, 0.1604, 0.6063], ["O", 0.157, 0.1263, 0.3092], ["O", 0.8524, 0.1314, 0.5636], ["O", 0.0467, 0.5142, 0.3075], ["Zr", 0.598, 0.0441, 0.7535], ["O", 0.041, 0.6303, 0.089], ["O", 0.2552, 0.6772, 0.8401], ["Y", 0.3957, 0.0529, 0.9895], ["O", 0.7007, 0.0801, 0.3049]]}, "run_times": ["r²SCAN and HSE06 on the channel's crystal in our DFT code (8 atoms): 26 s on 16 vCPUs (Intel Xeon).", "melt, quench and vibrations of the glass with PET-MAD, 6 runs (104 atoms): 812 to 2,100 s each on 4 vCPUs (AMD EPYC, Intel Xeon).", "r²SCAN relaxation of the glass in our DFT code, 6 runs (104 atoms): 89 to 534 s each on 16 vCPUs (AMD EPYC).", "levels of the glass in our DFT code, once with HSE06 and twice with dielectric-dependent PBE0, 6 runs (104 atoms): 220 to 393 s each on 16 vCPUs (AMD EPYC).", "melt and quench of the insulator on the channel with PET-MAD, 10 runs (208 atoms): 430 to 1,037 s each on 16 vCPUs (AMD EPYC, Intel Xeon).", "r²SCAN relaxation of the stack in our DFT code, 10 runs (208 atoms): 125 to 345 s each on 16 vCPUs (Intel Xeon)."]}